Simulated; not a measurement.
{"formula": "Ba2Ir5B4", "space_group": "Fmmm", "property": "optical response and colour of a metal", "method": {"name": "r²SCAN", "program": "our DFT code", "known_error": "In our tests on 21 metals, its reflectance near 633 nm missed the measured one by 4 percentage points in the median, but by 19 to 28 in copper, TiN and AuAl₂, and in an earlier test by 38 in VN."}, "notes": ["The spectrum is that of independent particles, without local fields or spin–orbit coupling. The free electrons' damping isn't calculated, but taken as 0.1 eV. The transitions between bands are smeared by 0.1 eV, and their lifetimes, which would smooth peaks and dips, are left out.", "A reflectance is a flat surface's at normal incidence, and the colour is that of its mirror reflection in daylight. They and ε are means over polarisations. The film is free-standing and has that mean ε, and the sunlight is AM1.5G. The sphere is far smaller than the wavelength, and a value for a range is a mean over photon energy.", "The lowest plasmon is taken as the first energy at which ε₁ rises through zero with an ε₂ under 2, or under 5 if that zero is sharp. The strongest peak of energy loss can lie far higher. Over 8 eV ε₁ often grazes zero, so the plasmon can be many eV wide, and another zero could have counted. Its energy hasn't been tested against measurement."], "structure": {"cell": {"a": 5.639, "b": 10.473, "c": 11.314}, "sites": [["Ba", "8i", 0, 0, 0.3555], ["Ir", "4a", 0, 0, 0], ["Ir", "8e", 0.25, 0.25, 0], ["Ir", "8f", 0.25, 0.25, 0.25], ["B", "16m", 0, 0.1669, 0.1268]], "relaxed_in": "r²SCAN", "starting_structure": "a calculated one, made by putting other elements into a structure from the Materials Project or the Crystallography Open Database and relaxing it with the learned potential PET-OMat"}, "values": {"unscreened_plasma_energy_of_free_electrons_eV": 3.22, "least_unscreened_plasma_energy_over_polarisations_eV": 3.02, "polarisation_of_plasmon_and_onset": "along a", "lowest_plasmon_eV": 13.47, "interband_onset_eV": null, "reflectance_percent": {"450 nm": 41, "550 nm": 47, "633 nm": 51, "650 nm": 51}, "permittivity_at_633_nm": {"ε1": 6.0, "ε2": 18}, "interband_ε2": {"0.5 eV": 26, "0.75 eV": 17, "1 eV": 17, "1.25 eV": 18, "1.5 eV": 20, "2 eV": 18, "3 eV": 11, "5 eV": 8.9}, "colour_CIELAB": {"L*": 74, "a*": 3, "b*": 7, "C*": 8}, "sunlight_absorbed_by_an_opaque_piece_percent": 52, "daylight_through_a_10_nm_film_percent": 29, "width_of_hyperbolic_range_eV": 0.0, "absorption_of_a_small_sphere_in_water_um2_per_um3": {"400 to 700 nm": 15, "700 to 1350 nm": 4.6}, "mean_interband_ε2_from_800_to_2500_nm": 19}, "ground_state": {"method": "r²SCAN", "program": "our DFT code", "energy_above_hull_meV_per_atom": 11, "magnetic_order": "none"}, "repeats": [{"of": "a metal's optical spectrum", "report": ["Where the record gives no value, any figure that this repeat has for it isn't a value either.", "Optical spectrum by independent particles, in VASP with r²SCAN, on the structure that r²SCAN relaxed in our DFT code, without local fields or spin–orbit coupling. It takes from our DFT code what the highest bands add to ε₁. The free electrons' damping isn't calculated, but taken as 0.1 eV. VASP smears the transitions by 0.25 eV, against 0.1 in our DFT code, so more of the lowest ones' absorption can show at 0.5 eV.", "The free electrons' plasma energy is 3.08 eV (3.3 along a, 2.9 along b and 3.0 along c). The plasmon is given for light polarised along a, where the crystal conducts best. That polarisation's ε₁ first rises through zero at 0.73 eV, but with an ε₂ of 24 that is too damped to count as a plasmon. The lowest zero that is sharp, or has little loss, is the plasmon at 13.46 eV.", "The transitions between bands give a mean ε₂ of 26 at 0.5 eV, 18 at 1 eV, 18 at 2 eV, 12 at 3 eV and 9.0 at 5 eV. For light polarised along a, their ε₂ is already over 1 at 0.3 eV, the lowest energy that is looked at, so no onset is given. A clear window, in which it stays under 1 just above the plasmon, is looked for only where the plasmon lies under 5 eV.", "At 633 nm (1.96 eV) the mean ε is 5.7 + 18i, which carries no surface plasmon at this wavelength, so that the quality −ε₁/ε₂ counts as 0, and a flat surface reflects 50%, as a mean over polarisations. By axis, ε is 5.8 + 17i along a, −3.5 + 19i along b and 15 + 18i along c. By axis it reflects 47% along a, 56% along b and 47% along c, a contrast of 9 points.", "It reflects 41% at 450 nm, 47% at 550 nm and 50% at 650 nm. In daylight that is a lightness L* of 74, with a* = 1 (red is positive and green negative) and b* = 7 (yellow is positive and blue negative), for a chroma of 7.", "An opaque piece absorbs 52% of sunlight (AM1.5G), and a free film 10 nm thick, with its ε averaged over directions, would pass 29% of daylight.", "A sphere of it in water, far smaller than the wavelength, has a cross-section for absorption, in μm² for each μm³, of 15 from 400 to 700 nm and 4.7 from 700 to 1350 nm, as means over photon energy. It has no strong, clear peak between 0.5 and 5 eV, but rises to 41 by 5 eV. The sphere's plasmon needs ε₁ near −3.5 and a small ε₂.", "From 800 to 2500 nm the transitions between bands give a mean ε₂ of 20. Within that range their ε₂ is 26 at 0.5 eV, 20 at 0.75 eV, 18 at 1 eV, 20 at 1.25 eV and 20 at 1.5 eV.", "From 5.52 eV to 7.44 eV, ε₁ is negative for one polarisation and positive for another, and that is the widest of several such stretches. But to count as hyperbolic it has to be larger in size than ε₂ in both, and no such range is 0.05 eV wide. Within that stretch it comes nearest at 5.92 eV, where ε is −1.0 + 8.0i along a, 2.8 + 6.4i along b and 1.3 + 9.6i along c.", "These values are from the mean of the spectra on several k-meshes, whose plasma energies are 3.0, 3.1 and 3.1 eV."]}], "notes_on_the_results": {"notes": ["The free electrons' plasma energy is 3.22 eV (3.5 along a, 3.0 along b and 3.1 along c). The plasmon is given for light polarised along a, where the crystal conducts best. That polarisation's ε₁ first rises through zero at 0.81 eV, but with an ε₂ of 22 that is too damped to count as a plasmon. The lowest zero that is sharp, or has little loss, is the plasmon at 13.47 eV.", "Up to 8 eV, the mean ε₂ of the transitions between bands has a local peak of 21 at 1.4 eV. For light polarised along a, the ε₂ of the transitions between bands is already over 1 at 0.3 eV, the lowest energy that is looked at, so no onset is given. A clear window, in which it stays under 1 just above the plasmon, is looked for only where the plasmon lies under 5 eV.", "At 633 nm, by axis, ε is 6.6 + 18i along a, −5.0 + 18i along b and 16 + 19i along c. Depending on the polarisation, it reflects 47% along a, 58% along b and 48% along c, a contrast of 11 points.", "The absorption of a small sphere of it in water has no strong, clear peak between 0.5 and 5 eV, but rises to 41 μm² per μm³ by 5 eV. The sphere's plasmon needs ε₁ near −3.5 and a small ε₂.", "From 5.55 eV to 7.35 eV, ε₁ is negative for one polarisation and positive for another, and that is the widest of several such stretches. But to count as hyperbolic it has to be larger in size than ε₂ in both, and no such range is 0.05 eV wide. Within that stretch it comes nearest at 5.92 eV, where ε is −1.4 + 7.7i along a, 2.7 + 6.2i along b and 0.87 + 9.6i along c."]}, "run_times": {"this_property": ["Our DFT code, r²SCAN single point with independent-particle optics (11 atoms, 360 k-points, 145 bands, k·p interpolation between the k-points): 2.3 min on 4 vCPUs (AMD EPYC)."]}}